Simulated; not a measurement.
{"formula": "NpBr4Cl2", "space_group": "P-1", "property": "effective masses", "method": {"name": "r²SCAN+rVV10 without spin–orbit coupling or phonons, as the bare bands' conductivity masses, averaged over each edge's carriers at 300 K", "program": "The DFT code and BoltzTraP2 26.3.1", "known_error": "We have no test on magnets or on crystals of molecules or on bands as narrow as its electrons' and holes', whose masses depend strongly on the functional, and whose real carriers often hop as small polarons."}, "notes": ["A carrier's mass is the harmonic mean over directions.", "The distance to the next band is the least at one k-point, among the states within 0.1 eV of the edge.", "The moments are held in their order, which a real crystal may have lost at 300 K. Another order, even of nearly the same energy, can halve or double a heavy mass.", "Values are capped at 50 mₑ. A heavier mass is only rough, and the interpolation's noise can make it far too light.", "In reality an actinide's 5f bands are much changed by spin–orbit coupling and by correlation, which are left out, so the figures for any edge that is made of them are only a rough guide.", "The remaining notes are on the crystal's structure and ground state.", "A partly filled 5f shell has several states in r²SCAN, and a calculation can end in one that is up to 0.1 eV per atom above the lowest, with another gap and another ranking of the magnetic orders.", "The ground state's moments on neptunium are the spins alone, without the orbital moments that spin–orbit coupling brings. The real moments on neptunium, and their order, may be quite different, or they may vanish.", "r²SCAN puts the filled 5f levels of neptunium too high and the empty ones too low, so the real gap may be much wider than r²SCAN's, as it was by 1.5 to 2 eV in our tests of three dioxides.", "With spin–orbit coupling a gap in r²SCAN+rVV10 is usually too narrow, so it needn't be nearer the real one than the gap without.", "r²SCAN+rVV10 can choose the wrong magnetic order, or give one to a crystal that really has none."], "structure": {"cell": {"a": 6.374, "b": 6.608, "c": 7.03, "alpha": 63.33, "beta": 63.97, "gamma": 61.56}, "sites": [["Np", "1a", 0, 0, 0], ["Br", "2i", 0.0997, 0.3964, 0.7521], ["Br", "2i", 0.4077, 0.7618, 0.7551], ["Cl", "2i", 0.228, 0.9174, 0.2464]], "relaxed_in": "r²SCAN+rVV10", "starting_structure": "a calculated one from the Alexandria database"}, "values": {"electron_mass_mₑ": 12, "electron_masses_by_direction_mₑ": {"at 13° from b": 5.9, "at 16° from a": 15, "normal to the ab plane": "over 50"}, "electron_density_of_states_mass_mₑ": 13, "effective_density_of_conduction_states_at_300_K_per_cm3": 1.2e+21, "distance_to_the_next_conduction_band_of_its_spin_eV": 0.01, "hole_mass_mₑ": 4.0, "hole_masses_by_direction_mₑ": {"at 10° from the normal to the ac plane": 1.9, "at 10° from [10−1]": 6.9, "at 5° from [101]": 16}, "hole_density_of_states_mass_mₑ": 5.3, "effective_density_of_valence_states_at_300_K_per_cm3": 3.1e+20, "distance_to_the_next_valence_band_of_its_spin_eV": 0.05}, "ground_state": {"method": "r²SCAN+rVV10", "program": "dft", "energy_above_hull_meV_per_atom": 71, "magnetic_order": "antiferromagnetic"}, "notes_on_the_results": {"notes": ["Electrons: 5.92 mₑ at 13° from b, 14.9 at 16° from a and 240 normal to the ab plane, with a harmonic mean of 12.5. Their density-of-states mass, with all bands and valleys, is 13.3 mₑ. At the edge's own wavevector, the next band of its spin lies 0.06 eV higher. Among the states within 0.1 eV of the edge, that vertical distance falls to about 0.01 eV.", "The magnetic cell is twice as large as the crystal's primitive cell. That folds the bands, so the next band can be the same one, brought from another wavevector."]}, "run_times": {"this_property": ["r²SCAN+rVV10 single point with band energies, 4 runs (14 atoms, 108 k-points, spin-polarised): from 1.7 min (bands at 71 k-points) to 3.1 min (bands at 285 k-points) on 16 vCPUs (Intel Xeon), summing to 8.8 min.", "BoltzTraP2, band interpolation and Boltzmann transport (14 atoms, 30 bands, 324 irreducible k-points): 9 s on 4 vCPUs (Intel Xeon).", "Together these used 2.4 vCPU-hours."]}}